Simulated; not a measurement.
{"formula": "Pd12Ag3Au", "space_group": "P4/mmm", "property": "Mössbauer parameters", "of": {"nucleus": "197Au"}, "method": {"name": "r²SCAN", "program": "dft", "known_error": "Those of linear gold(I) were 11 to 38% too small, and those of square-planar gold(III) up to 1.9 mm/s off, most of all where the measured one is near zero. These runs use the DFT code's usual PAW data, as the ground state did."}, "notes": ["The hyperfine field rests on the calculated magnetic order, leaves out its orbital and dipolar parts, which can be as large, and isn't given as a value. It has hardly been tested at this nucleus, and may be several times off.", "Spin–orbit coupling is left out, which can move the gradients at and beside Au. In our tests it moved some heavy elements' by next to nothing, and Bi's in Bi₂Se₃ by over half.", "The gradients are those of the magnetic state, whose order, uneven filling of the orbitals or slight distortion can give a site a gradient or an asymmetry that the structure's symmetry forbids.", "The remaining notes are on the crystal's structure and ground state.", "r²SCAN can give a metal moments that are too large, or that the real one lacks, and can choose the wrong order."], "values": {"sites": {"Au": {"isomer_shift_mm_per_s": null, "quadrupole_splitting_mm_per_s": -0.03, "Vzz_1e21_V_per_m2": -0.29, "asymmetry": 0, "Vzz_axis": "along c", "contact_hyperfine_field_T": null}}}, "structure": {"cell": {"a": 3.956, "c": 15.824}, "sites": [["Pd", "1a", 0, 0, 0], ["Pd", "1b", 0, 0, 0.5], ["Pd", "2g", 0, 0, 0.2495], ["Pd", "4i", 0, 0.5, 0.1248], ["Pd", "4i", 0, 0.5, 0.3744], ["Ag", "1c", 0.5, 0.5, 0], ["Ag", "2h", 0.5, 0.5, 0.2495], ["Au", "1d", 0.5, 0.5, 0.5]], "relaxed_in": "r²SCAN", "starting_structure": "a calculated one from the Alexandria database"}, "ground_state": {"method": "r²SCAN", "program": "dft", "energy_above_hull_meV_per_atom": 10, "magnetic_order": "ferromagnetic"}, "notes_on_the_results": {"notes": ["The parameters are for atoms at rest. Velocities are for the γ ray of 77.3 keV. The splitting has the sign of eQVzz, for the ground level's tabulated quadrupole moment Q of +547 mb (Stone, IAEA, INDC(NDS)-0833, 2021).", "At Au the isomer shift comes out as +0.91 mm/s.", "At Au the calculation gives a contact hyperfine field of −0.9 T, counted as positive along the crystal's net spin moment.", "By Löwdin's projections in the DFT code, Au's d orbitals hold 9.72 electrons, and dxy + dx²−y² − (dxz + dyz)/2 − dz² is 0.00, with z along the axis of Vzz. These counts move charge from anions to cations, so they compare only between sites with like neighbours, and to about 0.03 electron. A positive imbalance makes Vzz more positive, but uneven p orbitals, which aren't counted, often outweigh it.", "The isomer shift is against a source in Pt, from the density at the nucleus by a straight line that is fitted to the measured shifts of 12 sites. It misses those by nearly a fifth of their range, so the shift isn't given as a value."]}, "run_times": {"this_property": ["r²SCAN single point with electric field gradients (16 atoms, 768 k-points, spin-polarised): 56 s on 16 vCPUs (Intel Xeon).", "r²SCAN single point with electric field gradients on a coarser k-mesh as a check (16 atoms, 392 k-points, spin-polarised): 3.2 min on 4 vCPUs (Intel Xeon).", "r²SCAN single point (16 atoms, 864 k-points, spin-polarised): 1.7 min on 16 vCPUs (AMD EPYC).", "Together these used 55 vCPU-minutes."]}}